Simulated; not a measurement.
{"material": "TiH₂ on AlGaN₂(0001)", "family": "contacts to nitride semiconductors", "design": {"semiconductor": "AlGaN2", "face": "(0001)", "contact": "TiH2"}, "name": "TiH₂ on AlGaN₂(0001)", "semiconductor": "AlGaN2", "semiconductor_face": "(0001)", "contact": "TiH2", "contact_structure": "relaxed from COD 2310984", "contact_space_group": "I4/mmm", "spin": "none, so any magnetic order is left out", "terminating_element": null, "segregated_element": null, "method": "Periodic cells of alternating semiconductor and contact, each with two interfaces and its own orientation of the contact, which takes the strain. The learned potential PET-MAD chose each cell's endings and arrangement. Our DFT code then relaxed all but the semiconductor's middle in r²SCAN (PAW, 480 eV). A barrier joins r²SCAN's Fermi level to the bulk's HSE06 band edges through the electrostatic potential in that middle, with spin–orbit coupling in the valence edge. It is the named face's, and the interface energy is the mean of that face's and the opposite one's. The interface energy is against the bulk semiconductor and the strained contact, whose strain energy is the learned potential's, at the chemical potentials given, which are in the middle of any range that is left free, and against the pure element for any added atoms. That with no reservoir has each cell at the potentials that favour it least, of those that the two crystals allow with the difference between the two mixed elements held as given. A relaxation has settled once its forces are under 0.12 eV/Å and the next step promises under 0.03 eV, or once they are under 0.35 eV/Å and two steps have gained under 0.03 eV.", "check_against_measurements": {"summary": "This method failed its comparison with measurements on such contacts. Against published electron barriers of 13 contacts on GaN and AlN, it was 1.16 eV off (root mean square), though studies of n-type and p-type layers differ by more than that among themselves. Within one study, the difference between two contacts was 1.00 eV off, which is worse than the 0.42 eV of predicting none. AlGaN₂, BN, most compounds and interface energies are unchecked. That comparison came before the search was made to favour stoichiometric faces, and a rerun of most of its cases was still worse than predicting none. The calculated gaps of GaN and AlN are 3.15 and 5.61 eV, against a measured 3.43 (Liu et al., MRS Proceedings) and 6.02 (Physical Review B 82, 075208, 2010). So these values are this method's, and aren't known to be a real contact's.", "properties": {}}, "notes": ["across this face the ordered alloy is a stack of pure planes, and each face is tried with only three of its four endings, so which parent compound's layer the contact meets, and a surplus of up to a plane, needn't be a preference", "on this polar face the barrier is rough, as the potential's slope in the semiconductor's middle is followed in a straight line to the face", "every interface is clean and at 0 K; the search lets the outer 3 to 4 Å of each crystal mix, which for a reactive metal can take up most or all of the contact, as that may be only 11 Å thick", "the search is short and can miss the lowest arrangement, and the barriers have no image lowering or band bending", "the k-mesh is shifted to leave out the zone's centre, so states at a band's very edge aren't sampled; a negative barrier means that the Fermi level lies in the band, and its size is rough", "VASP supplied the band edges' small steps from the k-mesh to the true extrema, and the spin–orbit shift", "the two mixed elements' chemical potentials differ as the energies of formation of AlN and GaN do, or as nearly as the contact allows", "in choosing the cells, any more or less N than a stoichiometric face has was priced at whichever end of the semiconductor's range of chemical potentials favours it least", "AlGaN₂ is an ordered crystal, which stands for the alloy with equal parts", "the search could add or remove outer atoms, so the element that meets the contact needn't be the one that usually ends this face"], "caution": "Some of these results are doubtful; see the notes after them.", "electron_barrier_eV": 1.65, "hole_barrier_eV": 2.54, "hse06_band_gap_eV": 4.18, "interface_energy_J_per_m2": -0.94, "interface_energy_with_no_reservoir_J_per_m2": 0.34, "values_are": "means over the cells", "cells_without_a_result": 0, "barrier_standard_error_eV": 0.2, "barrier_standard_error_is": "from these cells' scatter", "chemical_potentials_against_the_elements_eV": {"Al": -2.6, "Ga": -0.65, "N": -0.65, "Ti": -0.82, "H": -0.41}, "cells": [{"contact_face": "(101)", "contact_strains_percent": [3.7, -1.6], "area_angstrom2": 25.7, "formula": "H33Al12Ga12N27Ti18", "electron_barrier_eV": 1.84, "hole_barrier_eV": 2.34, "interface_energy_J_per_m2": -0.79, "rough_electron_barrier_at_the_opposite_face_eV": 1.89, "k_mesh": [6, 6, 1], "largest_force_eV_per_angstrom": 0.087, "relaxation_settled": true, "thickest_mixed_layer_angstrom": 0.0, "contact_atoms": 51, "contact_atoms_over_3.6_angstrom_from_the_semiconductors": 33, "structure_from_the_learned_potential": {"lattice_angstrom": [[0.0, 5.448, 0.0], [-4.718, -2.724, 0.0], [1.608, 2.748, 36.16]], "species": ["Ti", "Ti", "Ti", "H", "H", "H", "H", "H", "H", "Ti", "Ti", "Ti", "H", "H", "H", "N", "N", "N", "Ga", "Ga", "Ga", "N", "N", "N", "Al", "Al", "Al", "N", "N", "N", "Ga", "Ga", "Ga", "N", "N", "N", "Al", "Al", "Al", "N", "N", "N", "Ga", "Ga", "Ga", "N", "N", "N", "Al", "Al", "Al", "N", "N", "N", "Ga", "Ga", "Ga", "N", "N", "N", "Al", "Al", "Al", "N", "N", "N", "Ti", "Ti", "Ti", "H", "H", "H", "H", "H", "H", "Ti", "Ti", "Ti", "H", "H", "H", "H", "H", "H", "Ti", "Ti", "Ti", "H", "H", "H", "H", "H", "H", "Ti", "Ti", "Ti", "H", "H", "H", "H", "H", "H"], "cartesian_positions_angstrom": [[-3.148, 1.813, -15.158], [-0.003, 1.813, -15.158], [-1.576, -0.911, -15.158], [-3.147, -0.004, -14.548], [-0.002, -0.004, -14.548], [-1.575, 2.72, -14.548], [0.003, 1.815, -13.237], [-3.142, 1.815, -13.237], [-1.57, -0.909, -13.237], [-3.142, 0.001, -12.549], [-4.714, 2.725, -12.549], [-1.569, 2.725, -12.549], [-3.141, 3.633, -12.153], [-4.714, 0.909, -12.153], [-1.568, 0.909, -12.153], [-3.146, -0.002, -10.513], [-0.0, 5.447, -10.513], [-1.573, 2.723, -10.513], [-0.0, 1.814, -9.841], [-3.146, 1.814, -9.841], [-1.573, 4.538, -9.841], [0.0, 1.816, -7.897], [-1.573, -0.909, -7.897], [-3.146, 1.816, -7.897], [-3.145, -0.0, -7.312], [-1.573, 2.724, -7.312], [-0.0, -0.0, -7.312], [-3.147, 0.001, -5.429], [-0.001, 0.0, -5.429], [-1.574, 2.724, -5.429], [-4.719, -0.907, -4.754], [-1.574, 4.541, -4.754], [-3.146, 1.817, -4.754], [-4.718, -0.908, -2.798], [-1.573, 4.54, -2.798], [-3.145, 1.816, -2.798], [-3.145, 0.0, -2.226], [0.0, 0.0, -2.226], [-1.573, 2.724, -2.226], [-3.145, 0.0, -0.334], [0.0, 0.0, -0.334], [-1.573, 2.724, -0.334], [-4.718, -0.908, 0.334], [-1.573, 4.54, 0.334], [-3.145, 1.816, 0.334], [-4.718, -0.908, 2.3], [-1.573, 4.54, 2.3], [-3.145, 1.816, 2.3], [-3.145, 0.0, 2.872], [0.0, 0.0, 2.872], [-1.573, 2.724, 2.872], [-3.146, -0.0, 4.773], [-0.001, 0.001, 4.773], [-1.574, 2.724, 4.773], [-4.719, -0.907, 5.421], [-1.573, 4.54, 5.421], [-3.146, 1.816, 5.42], [-1.573, -0.909, 7.398], [0.0, 1.815, 7.398], [-3.145, 1.815, 7.397], [-1.573, 2.723, 7.955], [-0.0, -0.001, 7.955], [-3.146, -0.001, 7.955], [-1.572, 2.72, 9.872], [-3.145, -0.004, 9.872], [-4.718, -2.728, 9.872], [-4.717, 0.906, 10.748], [-3.144, -1.818, 10.748], [-1.572, 0.906, 10.748], [-1.57, 4.536, 11.578], [0.002, 1.812, 11.578], [-3.143, 1.812, 11.578], [-4.706, 0.909, 12.716], [-3.134, 3.633, 12.716], [-1.561, 0.909, 12.716], [-4.705, -0.907, 13.385], [-3.132, 1.817, 13.385], [-1.56, -0.907, 13.385], [-3.131, 0.0, 14.006], [-4.703, 2.724, 14.006], [-1.558, 2.724, 14.006], [0.018, 1.817, 15.313], [-3.128, 1.817, 15.313], [-1.555, -0.907, 15.313], [-1.554, 2.728, 15.926], [0.018, 5.452, 15.926], [-3.127, 0.004, 15.926], [0.02, 3.635, 16.557], [-3.125, 3.635, 16.557], [-1.552, 0.911, 16.557], [-1.548, 2.732, 17.841], [0.025, 5.456, 17.841], [-3.12, 0.008, 17.841], [-3.12, 3.643, 18.468], [-1.548, 0.919, 18.468], [0.025, 3.643, 18.468], [-1.545, 4.551, 19.092], [0.027, 1.827, 19.092], [-3.118, 1.827, 19.092], [-3.113, 3.65, 20.382], [-1.541, 0.926, 20.382], [0.032, 3.65, 20.382]]}, "structure_relaxed_in_r2scan": {"lattice_angstrom": [[0.0, 5.448, 0.0], [-4.718, -2.724, 0.0], [1.64, 2.751, 36.067]], "species": ["Ti", "Ti", "Ti", "H", "H", "H", "H", "H", "H", "Ti", "Ti", "Ti", "H", "H", "H", "N", "N", "N", "Ga", "Ga", "Ga", "N", "N", "N", "Al", "Al", "Al", "N", "N", "N", "Ga", "Ga", "Ga", "N", "N", "N", "Al", "Al", "Al", "N", "N", "N", "Ga", "Ga", "Ga", "N", "N", "N", "Al", "Al", "Al", "N", "N", "N", "Ga", "Ga", "Ga", "N", "N", "N", "Al", "Al", "Al", "N", "N", "N", "Ti", "Ti", "Ti", "H", "H", "H", "H", "H", "H", "Ti", "Ti", "Ti", "H", "H", "H", "H", "H", "H", "Ti", "Ti", "Ti", "H", "H", "H", "H", "H", "H", "Ti", "Ti", "Ti", "H", "H", "H", "H", "H", "H"], "cartesian_positions_angstrom": [[-3.158, 1.813, -15.165], [-0.013, 1.813, -15.165], [-1.586, -0.911, -15.165], [-3.157, -0.003, -14.56], [-0.012, -0.003, -14.56], [-1.585, 2.721, -14.56], [0.002, 1.815, -13.208], [-3.144, 1.815, -13.208], [-1.571, -0.909, -13.208], [-3.142, 0.0, -12.555], [-4.715, 2.724, -12.555], [-1.57, 2.724, -12.555], [-3.142, 3.632, -12.158], [-4.714, 0.908, -12.158], [-1.569, 0.908, -12.158], [-3.145, 0.001, -10.511], [0.0, 5.449, -10.511], [-1.572, 2.725, -10.511], [0.0, 1.817, -9.859], [-3.145, 1.817, -9.859], [-1.572, 4.541, -9.859], [0.001, 1.817, -7.886], [-1.572, -0.908, -7.886], [-3.145, 1.816, -7.886], [-3.145, 0.0, -7.318], [-1.572, 2.724, -7.318], [0.001, 0.0, -7.318], [-3.145, 0.0, -5.422], [0.0, 0.0, -5.422], [-1.572, 2.724, -5.422], [-4.718, -0.908, -4.762], [-1.572, 4.54, -4.762], [-3.145, 1.816, -4.762], [-4.718, -0.908, -2.798], [-1.573, 4.54, -2.798], [-3.145, 1.816, -2.798], [-3.145, 0.0, -2.226], [0.0, 0.0, -2.226], [-1.573, 2.724, -2.226], [-3.145, 0.0, -0.334], [0.0, 0.0, -0.334], [-1.573, 2.724, -0.334], [-4.718, -0.908, 0.334], [-1.573, 4.54, 0.334], [-3.145, 1.816, 0.334], [-4.718, -0.908, 2.3], [-1.573, 4.54, 2.3], [-3.145, 1.816, 2.3], [-3.145, 0.0, 2.872], [0.0, 0.0, 2.872], [-1.573, 2.724, 2.872], [-3.144, -0.001, 4.766], [0.002, -0.001, 4.766], [-1.571, 2.723, 4.766], [-4.716, -0.909, 5.434], [-1.571, 4.539, 5.434], [-3.144, 1.815, 5.434], [-1.569, -0.91, 7.394], [0.003, 1.814, 7.394], [-3.142, 1.813, 7.394], [-1.57, 2.721, 7.973], [0.004, -0.002, 7.973], [-3.142, -0.003, 7.973], [-1.568, 2.72, 9.871], [-3.14, -0.004, 9.871], [-4.713, -2.728, 9.871], [-4.714, 0.904, 10.791], [-3.142, -1.82, 10.791], [-1.569, 0.904, 10.791], [-1.568, 4.536, 11.551], [0.005, 1.812, 11.551], [-3.14, 1.812, 11.551], [-4.714, 0.905, 12.745], [-3.142, 3.629, 12.745], [-1.569, 0.905, 12.745], [-4.715, -0.912, 13.355], [-3.142, 1.812, 13.355], [-1.57, -0.912, 13.355], [-3.141, -0.002, 13.979], [-4.714, 2.722, 13.979], [-1.568, 2.722, 13.979], [0.008, 1.817, 15.273], [-3.137, 1.817, 15.273], [-1.564, -0.907, 15.273], [-1.565, 2.726, 15.871], [0.008, 5.45, 15.871], [-3.137, 0.002, 15.871], [0.011, 3.635, 16.488], [-3.134, 3.635, 16.488], [-1.561, 0.911, 16.488], [-1.545, 2.734, 17.773], [0.027, 5.458, 17.773], [-3.118, 0.01, 17.773], [-3.116, 3.643, 18.382], [-1.543, 0.919, 18.382], [0.03, 3.643, 18.382], [-1.541, 4.553, 19.0], [0.032, 1.829, 19.0], [-3.113, 1.829, 19.0], [-3.094, 3.654, 20.288], [-1.521, 0.93, 20.288], [0.051, 3.654, 20.288]]}}, {"contact_face": "(101)", "contact_strains_percent": [3.7, -1.6], "area_angstrom2": 25.7, "formula": "H30Al12Ga11N27Ti18", "electron_barrier_eV": 1.45, "hole_barrier_eV": 2.73, "interface_energy_J_per_m2": -1.1, "rough_electron_barrier_at_the_opposite_face_eV": 2.81, "k_mesh": [6, 6, 1], "largest_force_eV_per_angstrom": 0.099, "relaxation_settled": true, "thickest_mixed_layer_angstrom": 0.0, "contact_atoms": 48, "contact_atoms_over_3.6_angstrom_from_the_semiconductors": 30, "structure_from_the_learned_potential": {"lattice_angstrom": [[0.0, 5.448, 0.0], [-4.718, -2.724, 0.0], [1.527, -0.935, 35.481]], "species": ["H", "H", "H", "Ti", "Ti", "Ti", "H", "H", "H", "H", "H", "H", "Ti", "Ti", "Ti", "N", "N", "N", "Ga", "Ga", "N", "N", "N", "Al", "Al", "Al", "N", "N", "N", "Ga", "Ga", "Ga", "N", "N", "N", "Al", "Al", "Al", "N", "N", "N", "Ga", "Ga", "Ga", "N", "N", "N", "Al", "Al", "Al", "N", "N", "N", "Ga", "Ga", "Ga", "N", "N", "N", "Al", "Al", "Al", "N", "N", "N", "Ti", "Ti", "Ti", "H", "H", "H", "H", "H", "H", "Ti", "Ti", "Ti", "H", "H", "H", "H", "H", "H", "Ti", "Ti", "Ti", "H", "H", "H", "H", "H", "H", "Ti", "Ti", "Ti", "H", "H", "H"], "cartesian_positions_angstrom": [[-1.561, 2.723, -15.119], [-4.704, 2.728, -15.118], [-3.137, 0.004, -15.118], [-1.564, 4.543, -14.495], [-3.136, 1.82, -14.478], [-4.708, -0.905, -14.478], [-1.563, 0.907, -13.848], [-4.71, 0.911, -13.848], [-3.133, 3.635, -13.844], [-1.567, 4.535, -12.635], [-3.14, 1.813, -12.63], [-4.712, -0.911, -12.63], [-1.562, 0.836, -11.929], [-0.051, 3.663, -11.929], [-3.076, 3.662, -11.921], [-3.277, 0.071, -10.803], [-4.582, 2.796, -10.803], [-1.572, 2.565, -10.803], [-4.716, -0.914, -9.766], [-3.142, 1.808, -9.767], [0.001, 1.815, -7.909], [-3.145, 1.815, -7.909], [-1.573, 4.539, -7.81], [-0.056, 5.415, -7.313], [-3.089, -0.033, -7.311], [-1.573, 2.787, -7.313], [-3.164, 0.01, -5.423], [0.016, 0.01, -5.423], [-1.573, 2.705, -5.424], [-4.719, -0.908, -4.754], [-1.574, 4.54, -4.787], [-3.146, 1.817, -4.754], [-4.718, -0.908, -2.798], [-1.573, 4.54, -2.798], [-3.145, 1.816, -2.798], [-3.145, 0.0, -2.226], [0.0, 0.0, -2.226], [-1.573, 2.724, -2.226], [-3.145, 0.0, -0.334], [0.0, 0.0, -0.334], [-1.573, 2.724, -0.334], [-4.718, -0.908, 0.334], [-1.573, 4.54, 0.334], [-3.145, 1.816, 0.334], [-4.718, -0.908, 2.3], [-1.573, 4.54, 2.3], [-3.145, 1.816, 2.3], [-3.145, 0.0, 2.872], [0.0, 0.0, 2.872], [-1.573, 2.724, 2.872], [-3.147, 0.0, 4.778], [-0.002, 0.001, 4.778], [-1.575, 2.724, 4.778], [-4.72, -0.907, 5.42], [-1.574, 4.54, 5.42], [-3.147, 1.816, 5.42], [-0.002, 1.814, 7.402], [-3.147, 1.815, 7.402], [-1.575, -0.909, 7.402], [-4.72, -2.725, 7.952], [-3.148, -0.001, 7.952], [-1.575, 2.723, 7.952], [-0.006, -0.002, 9.863], [-3.152, -0.002, 9.863], [-1.579, 2.722, 9.863], [-1.578, -0.909, 10.729], [-3.151, 1.815, 10.729], [-0.005, 1.815, 10.729], [-1.58, 0.905, 11.562], [-0.007, 3.629, 11.562], [-3.153, -1.819, 11.562], [-3.155, 1.814, 12.703], [-0.01, 1.814, 12.703], [-1.583, -0.91, 12.703], [-3.158, -1.819, 13.37], [-1.585, 0.905, 13.37], [-0.012, 3.629, 13.37], [-3.158, -0.005, 13.99], [-0.013, -0.005, 13.99], [-1.585, 2.719, 13.99], [-0.02, 3.619, 15.298], [-1.593, 0.895, 15.298], [-3.166, -1.829, 15.298], [-0.022, -0.012, 15.912], [-1.595, 2.712, 15.912], [-3.168, -0.012, 15.912], [-3.168, 1.801, 16.541], [-0.023, 1.801, 16.541], [-1.596, -0.923, 16.541], [-0.027, -0.021, 17.826], [-1.6, 2.704, 17.826], [-3.174, -0.02, 17.826], [-0.03, 1.795, 18.455], [-1.604, -0.927, 18.455], [-3.174, 1.797, 18.456], [-3.176, -1.838, 19.077], [-0.03, 3.61, 19.07], [-1.603, 0.887, 19.077]]}, "structure_relaxed_in_r2scan": {"lattice_angstrom": [[0.0, 5.448, 0.0], [-4.718, -2.724, 0.0], [1.484, -0.942, 35.315]], "species": ["H", "H", "H", "Ti", "Ti", "Ti", "H", "H", "H", "H", "H", "H", "Ti", "Ti", "Ti", "N", "N", "N", "Ga", "Ga", "N", "N", "N", "Al", "Al", "Al", "N", "N", "N", "Ga", "Ga", "Ga", "N", "N", "N", "Al", "Al", "Al", "N", "N", "N", "Ga", "Ga", "Ga", "N", "N", "N", "Al", "Al", "Al", "N", "N", "N", "Ga", "Ga", "Ga", "N", "N", "N", "Al", "Al", "Al", "N", "N", "N", "Ti", "Ti", "Ti", "H", "H", "H", "H", "H", "H", "Ti", "Ti", "Ti", "H", "H", "H", "H", "H", "H", "Ti", "Ti", "Ti", "H", "H", "H", "H", "H", "H", "Ti", "Ti", "Ti", "H", "H", "H"], "cartesian_positions_angstrom": [[-1.551, 2.726, -15.071], [-4.694, 2.73, -15.07], [-3.126, 0.006, -15.071], [-1.555, 4.544, -14.48], [-3.127, 1.82, -14.467], [-4.7, -0.904, -14.467], [-1.555, 0.9, -13.855], [-4.71, 0.916, -13.857], [-3.12, 3.639, -13.856], [-1.571, 4.536, -12.591], [-3.144, 1.813, -12.61], [-4.716, -0.911, -12.61], [-1.572, 0.836, -11.952], [-0.056, 3.658, -11.957], [-3.087, 3.659, -11.952], [-3.288, 0.079, -10.792], [-4.581, 2.804, -10.792], [-1.576, 2.56, -10.793], [-4.72, -0.909, -9.78], [-3.148, 1.814, -9.78], [-0.002, 1.815, -7.908], [-3.146, 1.816, -7.908], [-1.574, 4.54, -7.808], [-0.056, 5.416, -7.319], [-3.092, -0.032, -7.319], [-1.574, 2.787, -7.319], [-3.162, 0.009, -5.418], [0.015, 0.009, -5.418], [-1.573, 2.705, -5.418], [-4.719, -0.908, -4.757], [-1.573, 4.54, -4.79], [-3.146, 1.816, -4.757], [-4.718, -0.908, -2.798], [-1.573, 4.54, -2.798], [-3.145, 1.816, -2.798], [-3.145, 0.0, -2.226], [0.0, 0.0, -2.226], [-1.573, 2.724, -2.226], [-3.145, 0.0, -0.334], [0.0, 0.0, -0.334], [-1.573, 2.724, -0.334], [-4.718, -0.908, 0.334], [-1.573, 4.54, 0.334], [-3.145, 1.816, 0.334], [-4.718, -0.908, 2.3], [-1.573, 4.54, 2.3], [-3.145, 1.816, 2.3], [-3.145, 0.0, 2.872], [0.0, 0.0, 2.872], [-1.573, 2.724, 2.872], [-3.148, -0.0, 4.773], [-0.002, -0.0, 4.773], [-1.575, 2.724, 4.773], [-4.72, -0.908, 5.432], [-1.575, 4.54, 5.432], [-3.148, 1.816, 5.432], [-0.004, 1.815, 7.401], [-3.15, 1.815, 7.401], [-1.577, -0.909, 7.401], [-4.723, -2.725, 7.973], [-3.15, -0.001, 7.973], [-1.577, 2.723, 7.973], [-0.006, -0.001, 9.865], [-3.152, -0.001, 9.865], [-1.579, 2.723, 9.865], [-1.578, -0.91, 10.77], [-3.151, 1.814, 10.77], [-0.005, 1.814, 10.77], [-1.579, 0.906, 11.538], [-0.006, 3.63, 11.538], [-3.152, -1.818, 11.538], [-3.15, 1.811, 12.725], [-0.005, 1.811, 12.725], [-1.577, -0.913, 12.725], [-3.149, -1.821, 13.338], [-1.577, 0.903, 13.338], [-0.004, 3.627, 13.338], [-3.151, -0.006, 13.962], [-0.006, -0.006, 13.963], [-1.578, 2.718, 13.963], [-0.01, 3.621, 15.255], [-1.583, 0.897, 15.255], [-3.156, -1.827, 15.255], [-0.009, -0.012, 15.856], [-1.582, 2.713, 15.856], [-3.155, -0.011, 15.855], [-3.159, 1.804, 16.464], [-0.014, 1.804, 16.464], [-1.587, -0.92, 16.463], [-0.034, -0.019, 17.749], [-1.606, 2.706, 17.749], [-3.18, -0.017, 17.748], [-0.036, 1.795, 18.354], [-1.611, -0.926, 18.353], [-3.18, 1.799, 18.354], [-3.185, -1.836, 18.955], [-0.04, 3.612, 18.952], [-1.613, 0.887, 18.955]]}}], "notes_on_the_results": {"notes": ["in cells 1 and 2 the two interfaces together hold much more N than the semiconductor's formula gives, as the search could add and remove atoms; a real contact with less N to draw on could have another barrier", "a negative interface energy may mean that the two crystals gain by reacting, or may come from where a free chemical potential was put in its range. The barrier is that of the arrangements found, and another search could give a different one", "the search could add or remove atoms at the chemical potentials given, as if from a reservoir, and the interface energy includes what that gained; had the two crystals been their only source, with pure elements left over or the alloy's proportions shifted, the same cells would give 0.34 J/m², or less if those elements reacted in turn", "the learned potential has this contact's own cell up to 6% from r²SCAN's, so its choice of cells, and the strain energy that the interface energy rests on, are less sure"]}, "run_times": ["structure search with the learned potential PET-MAD, 3 runs (98 to 231 atoms): 546 to 923 s each on 16 vCPUs (AMD EPYC, Intel Xeon).", "r²SCAN relaxation in our DFT code, 2 runs (98 to 102 atoms): 149 to 260 s each on 16 vCPUs (Intel Xeon).", "r²SCAN single point in our DFT code (102 atoms): 207 s on 16 vCPUs (AMD EPYC).", "r²SCAN single point in our DFT code (98 atoms): 61 s on 16 vCPUs (Intel Xeon)."]}